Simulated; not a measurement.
{"formula": "MnGa4", "space_group": "Im-3m", "property": "optical response and colour of a metal", "method": {"name": "r²SCAN", "program": "dft", "known_error": "In our tests on 21 metals, its reflectance near 633 nm missed the measured one by 4 percentage points in the median, but by 19 to 28 in copper, TiN and AuAl₂, and in an earlier test by 38 in VN."}, "notes": ["The spectrum is that of independent particles, without local fields or spin–orbit coupling. The free electrons' damping isn't calculated, but taken as 0.1 eV. The transitions between bands are smeared by 0.1 eV, and their lifetimes, which would smooth peaks and dips, are left out.", "A reflectance is a flat surface's at normal incidence, and the colour is that of its mirror reflection in daylight. They and ε are means over polarisations. The film is free-standing and has that mean ε, and the sunlight is AM1.5G. The sphere is far smaller than the wavelength, and a value for a range is a mean over photon energy. The dip is the lowest clear local minimum from 390 to 750 nm, and its place is only rough.", "These are the figures of the magnetic order that is given, and can change much with that order. The plasma energy and colour can be far off if the moments are false.", "The lowest plasmon is taken as the first energy at which ε₁ rises through zero with an ε₂ under 2, or under 5 if that zero is sharp. The strongest peak of energy loss can lie far higher. Over 8 eV ε₁ often grazes zero, so the plasmon can be many eV wide, and another zero could have counted. Its energy hasn't been tested against measurement.", "The remaining notes are on the crystal's structure and ground state.", "r²SCAN can give a metal moments that are too large, or that the real one lacks, and can choose the wrong order."], "values": {"unscreened_plasma_energy_of_free_electrons_eV": 4.11, "lowest_plasmon_eV": 14.73, "interband_onset_eV": null, "reflectance_percent": {"450 nm": 59, "550 nm": 55, "633 nm": 45, "650 nm": 44}, "permittivity_at_633_nm": {"ε1": 19, "ε2": 14}, "dip_in_reflectance": {"wavelength_nm": 680, "reflectance_percent": 43}, "interband_ε2": {"0.5 eV": 20, "0.75 eV": 5.7, "1 eV": 4.3, "1.25 eV": 8.7, "1.5 eV": 19, "2 eV": 15, "3 eV": 28, "5 eV": 9.4}, "colour_CIELAB": {"L*": 78, "a*": -5, "b*": -5, "C*": 7}, "sunlight_absorbed_by_an_opaque_piece_percent": 49, "daylight_through_a_10_nm_film_percent": 16, "absorption_of_a_small_sphere_in_water_um2_per_um3": {"400 to 700 nm": 7.1, "700 to 1350 nm": 4.2}, "mean_interband_ε2_from_800_to_2500_nm": 9.6}, "structure": {"cell": {"a": 5.568}, "sites": [["Mn", "2a", 0, 0, 0], ["Ga", "8c", 0.25, 0.25, 0.25]], "relaxed_in": "r²SCAN", "starting_structure": "a calculated one from the Materials Project"}, "ground_state": {"method": "r²SCAN", "program": "dft", "energy_above_hull_meV_per_atom": 0, "magnetic_order": "antiferromagnetic"}, "notes_on_the_results": {"notes": ["The mean ε₁ first rises through zero at 0.91 eV, but with an ε₂ of 6.6 that is too damped to count as a plasmon. The lowest zero that is sharp, or has little loss, is the plasmon at 14.73 eV.", "Up to 8 eV, the mean ε₂ of the transitions between bands has local peaks of 20 at 1.6 eV and 32 at 2.5 eV. It is already over 1 at 0.3 eV, the lowest energy that is looked at, so no onset is given. A clear window, in which it stays under 1 just above the plasmon, is looked for only where the plasmon lies under 5 eV.", "Between 0.5 and 5 eV, a small sphere of it in water absorbs with its most prominent peak at 0.87 eV, where its cross-section for each volume is 13 μm² per μm³ and ε is −2.8 + 7.1i. By 5 eV that cross-section has risen further, to 55. The sphere's plasmon needs ε₁ near −3.5 and a small ε₂."]}, "run_times": {"this_property": ["r²SCAN single point with independent-particle optics (10 atoms, 500 k-points, 62 empty bands, spin-polarised): 28 min on 4 vCPUs (AMD EPYC)."]}}